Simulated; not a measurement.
{"defect": "interstitial H", "place": "0.5 Å into the amorphous Al₂O₃ from interface 2, the lower (001) face of Ge under Al₂O₃", "stack": "Al₂O₃ on Ge(001)", "series": ["interstitial H in a stack of Al₂O₃ on Ge(001), by its depth at interface 2, the lower (001) face of Ge under Al₂O₃"], "model": "The clean cell has 242 atoms and is 11.4 × 11.4 Å in the plane. It repeats 17 Å of Ge and 13 Å of amorphous Al₂O₃, with no vacuum. The cell is a periodic stack of 17 Å of Ge(001), at its own r²SCAN lattice in the plane, and 13 Å of amorphous Al₂O₃, of about 3.1 g/cm³. The channel's two faces have 25 Ge–O and 4 Ge–H bonds, and 2 Ge–Ge between their own atoms. The film has just enough oxygen to close every shell. The learned potentials NEP89 and PET-MAD melted the film and cooled it over about 140 ps, with restraints that kept the faces' chosen bonds, the layers and a small dipole, and kept it from crystallising. It was chosen from several such quenches for a clean gap and a weak field in the channel, in r²SCAN. r²SCAN made and undid 12 defects in it, to let it settle, and relaxed its atoms and its period. A real interface has many local structures, and this is only one model. ", "method": "Plane-wave PAW DFT in our DFT code, with waves that fade out about a cutoff of 510 eV and end at 561, the one k-point (¼, ¼, ¼) and 0.01 eV of Gaussian smearing. The meta-GGA r²SCAN and the screened hybrid HSE06 each relaxed all the atoms, at a fixed lattice. The learned potential PET-MAD, which knows no charge, relaxed 68 starts near this site and proposed 32 forms. Rough neutral single points, and then the relaxed states' orbitals, suggested which charges could be stable with the Fermi level between about -1.6 and 2.5 eV on HSE06's scale below. No charge past ±4 was tried, nor past ±2 in a cell that differs from the clean one only by an O atom or an added H. r²SCAN relaxed the likeliest forms, and some that were built by rule, with the charge +1, 0 or −1. In each charge that it held, it also relaxed any new form among the lowest two that another learned potential found from those forms and 32 or more distortions. That search had two rounds, whose starts and forms are counted together, repeats included. The second had more and other distortions, and handed up to twice as many forms to r²SCAN. HSE06 relaxed the lowest of them and further starts, with the charge +1, 0 or −1. Each charge's lowest state was then solved again, in every functional, with a free spin and a search for lower electronic states. A charge counts only if it stays at the defect. Its periodic images are removed by this study's own solution of Komsa and Pasquarello's model, with a Gaussian charge and a fitted dipole between layers of calculated permittivity, lined up at the far atoms. As a check, HSE06 relaxed each state again in a cell of twice the area, without that search. A layer's band edges are calculated apart, in the same functional on a k-mesh, and lined up by the potential at its inner atoms. They are the bulk material's, and lack a thin layer's confinement, though a monolayer's are those of the lone sheet. A crystal's have r²SCAN's shift from spin–orbit coupling, which nothing else has, and a glass's lie in the tails of its bands. No energy has vibrations or temperature.", "known_errors": "Against 10 measured levels of dangling bonds at Si and SiC under SiO₂, HSE06 was 0.58 eV off on average (28% of the gap). That failed our check, as it did no better between like cases than predicting no change. On Si its +1/0 levels were on average 0.31 eV too low (28%), and its 0/−1 levels 0.13 eV too high (12%). On SiC those of a C adatom over a second-layer C, which may not be the measured centre, were 2.01 eV too high (62%). Against 46 measured levels of main-group defects in bulk crystals, placed in the middle of such stacks' channels, HSE06 gave a value for 43, and was 0.13 eV off on average (7% of the gap). That missed our marks, but beat predicting no change between like cases. Against 24 measured levels of transition metals placed likewise, HSE06 was 0.18 eV off on average (13% of the gap). That passed our check. Against 9 measured levels in insulators, which are less surely assigned, HSE06 gave a value for 7, and was 0.54 eV off on average (8% of the insulator's calculated gap), mostly too low. That missed our marks, but beat predicting no change between like cases. Against 36 measured valence offsets at insulators, HSE06 was 0.73 eV off on average (36% of their size), mostly too low. That missed our marks, but beat predicting no change between like cases. HSE06's isotropic hyperfine couplings were a median of 22% from 9 measured ones. That missed our marks, but beat predicting no change between like cases. This stack's HSE06 barrier for holes from Ge into amorphous Al₂O₃, as a mean over its interfaces, is 0.90 eV (28%) under one laboratory's measurement. A 4×4 k-mesh moved r²SCAN's formation energies of seven defects by up to 0.03 eV (about 1%) in a stack on Si that is 12 Å wide, and a Si vacancy's by 0.18 eV (about 5%) in one of 11 Å. The search for forms had one round unless the method says two, and it can miss a lower one, above all in a glass. After one round, a harder search put some charge over 0.1 eV lower in r²SCAN in 18 of 70 random defects, by 0.55 eV on average (19% of those formation energies) and up to 1.3. After two, a third round did so in 8 of 50 others, by 0.47 eV on average (23% of those formation energies) and up to 1.0. A state with fewer than two unpaired electrons had our DFT code's light search for lower electronic states, and its standard one lowered none of 180 such states. In 139 defects, VASP's r²SCAN levels on the same structures differed by 0.02 eV on average (0.8% of the first layer's HSE06 gap).", "notes": ["In HSE06's charge −1 the H is no atom or hydride, but still a proton on an anion, and each electron beyond charge +1 lies on the stack's own atoms beside it.", "A cell of twice the area moves HSE06's energy of charge −1 by +0.16 eV, so the values aren't converged to better than that.", "The defect may have further levels in its own layer's wider gap, since a charge whose orbital lies in the bands of Ge can't be kept on it here.", "At a level outside the gap of Ge, one of the two charges would in time give its carrier to those bands. It stays at the defect here, since this thin cell's gap is wider or its own atoms hold it."], "conventions": "Edges, levels and orbitals count from each functional's own valence edge of Ge, where that layer comes nearest to the defect. A formation energy has the Fermi level there, and exchanges atoms with H₂ molecules. Atoms keep their numbers in the clean stack. The near atoms' places count from the defect's centre, with z across the layers. Each is at its periodic image nearest that, so a bond may cross the cell's edge. An IAO charge is an atom's charge in our DFT code's intrinsic atomic orbitals. A distortion includes any shift of whole layers against each other, which so small a cell can exaggerate.", "band_edges_eV": {"HSE06": {"Ge": {"valence": 0.0, "conduction": 0.67}, "amorphous Al₂O₃": {"valence": -2.26, "conduction": 3.18}}, "HISS": {"Ge": {"valence": 0.0, "conduction": 0.93}, "amorphous Al₂O₃": {"valence": -2.7, "conduction": 3.81}}, "TASK": {"Ge": {"valence": 0.0, "conduction": 0.73}, "amorphous Al₂O₃": {"valence": -1.77, "conduction": 4.34}}, "r²SCAN": {"Ge": {"valence": 0.0, "conduction": 0.26}, "amorphous Al₂O₃": {"valence": -1.65, "conduction": 2.73}}, "G₀W₀ from HSE06, in the bulk crystal, on HSE06's scale, with no like correction to the defect's levels": {"known_error": "G₀W₀'s edges aren't shown to be better than the hybrids'.", "Ge": {"valence": -0.51, "conduction": 0.27}}}, "lowest held charges as the Fermi level rises through the gap of Ge": {"HSE06": ["+1", "−1"], "HISS": ["+1", "−1"], "TASK": ["+1", "−1"], "r²SCAN": ["+1"]}, "charge_transition_levels": [{"charges": "+1/0", "eV": {"HSE06": 1.86, "HISS": 2.05, "TASK": 1.5, "r²SCAN": 1.44}, "against Ge": {"over the conduction edge": ["HSE06", "HISS", "TASK", "r²SCAN"]}, "in_HSE06": {"both_charges_can_be_the_lowest": false, "mass_weighted_distortion_angstrom_root_u": 14.0, "that without the shift of the whole Ge against the rest": 12.7, "note": "The two charges differ in their bonds, so the distortion and any relaxation energy include that rebonding, which may have a barrier.", "from the edges of Ge, eV": {"over_valence": 1.86, "under_conduction": -1.19}, "from the edges of amorphous Al₂O₃, eV": {"over_valence": 4.11, "under_conduction": 1.32}, "eV in a cell of twice the area": 1.91}}, {"charges": "+1/−1", "eV": {"HSE06": 0.64, "HISS": 0.89, "TASK": 0.65, "r²SCAN": 0.41}, "against Ge": {"in the gap": ["HSE06", "HISS", "TASK"], "over the conduction edge": ["r²SCAN"]}, "in_HSE06": {"both_charges_can_be_the_lowest": true, "mass_weighted_distortion_angstrom_root_u": 10.6, "that without the shift of the whole Ge against the rest": 8.5, "note": "The two charges differ in their bonds, so the distortion and any relaxation energy include that rebonding, which may have a barrier.", "from the edges of Ge, eV": {"over_valence": 0.64, "under_conduction": 0.02}, "from the edges of amorphous Al₂O₃, eV": {"over_valence": 2.9, "under_conduction": 2.54}, "eV in a cell of twice the area": 0.69}}, {"charges": "0/−1", "eV": {"HSE06": -0.57, "HISS": -0.27, "TASK": -0.19, "r²SCAN": -0.63}, "against Ge": {"under the valence edge": ["HSE06", "HISS", "TASK", "r²SCAN"]}, "in_HSE06": {"both_charges_can_be_the_lowest": false, "mass_weighted_distortion_angstrom_root_u": 19.0, "that without the shift of the whole Ge against the rest": 17.1, "note": "The two charges differ in their bonds, so the distortion and any relaxation energy include that rebonding, which may have a barrier.", "from the edges of Ge, eV": {"over_valence": -0.57, "under_conduction": 1.23}, "from the edges of amorphous Al₂O₃, eV": {"over_valence": 1.69, "under_conduction": 3.75}, "at the fixed atoms of charge 0": {"vertical_level_eV": 0.46, "relaxation_energy_eV": 1.03}, "eV in a cell of twice the area": -0.54}}], "U = E(q+1) + E(q−1) − 2E(q), in eV, by q": {"0": {"HSE06": -2.43, "HISS": -2.32, "TASK": -1.69, "r²SCAN": -2.06}}, "charge_states": [{"charge": "+1", "formation_energy_eV": {"HSE06": -0.84, "HISS": -0.99, "r²SCAN": -0.57}, "in_HSE06": {"net_spin_moment_mu_B": 0, "atoms": [{"atom": "H243", "bonds_angstrom": {"O110": 0.973}, "iao_charge": 0.39}, {"atom": "Ge4", "bonds_angstrom": {"H114": 1.511, "O173": 1.891, "Ge10": 2.431, "Ge15": 2.492}, "bond_angles_degrees": [98.5, 99.9, 105.4, 108.9, 122.1, 123.0], "iao_charge": 0.57, "iao_charge_in_the_clean_stack": 0.64}, {"atom": "O110", "bonds_angstrom": {"H243": 0.973, "Ge5": 1.8}, "bond_angles_degrees": [112.5], "iao_charge": -0.76, "iao_charge_in_the_clean_stack": -0.8}], "new_bonds_angstrom": {"Ge4–O173": 1.89, "O110–H243": 0.97}, "broken_bonds_angstrom": {"Ge4–O110": 3.31}, "largest_move_of_a_host_atom_angstrom": {"within 5 Å": 0.97, "beyond": 0.3}, "included_correction_for_periodic_images_eV": 0.08, "near_atoms_angstrom": {"H114": [-0.1, 1.06, -0.31], "Ge4": [-0.9, 0.6, 0.89], "O181": [-0.69, -2.13, -0.38], "O173": [-2.47, -0.02, 0.02], "Ge15": [0.54, -0.87, 2.3], "Al218": [-2.03, -1.41, -1.14], "O121": [-1.09, -0.37, -2.48], "O215": [1.96, -0.04, -2.11], "O110": [1.41, 2.57, -0.43], "Al195": [0.48, -0.02, -3.17], "O117": [2.01, -2.58, -0.57], "Ge7": [2.33, -2.07, 1.16], "H243": [0.81, 3.18, -0.87], "Al239": [0.4, -3.18, -1.17], "O109": [3.44, -0.82, 0.42], "Al148": [3.0, -1.36, -1.5], "Ge10": [-1.94, 2.17, 2.42], "Ge5": [2.44, 3.38, 0.8]}}, "change of HSE06's formation energy in a cell of twice the area, eV": 0.07, "higher_forms_without_the_electronic_search": {"r²SCAN": [{"eV_higher": 0.12, "net_spin_moment_mu_B": 0, "new_bonds_angstrom": {"Ge4–O173": 1.89, "O110–H243": 0.97}, "broken_bonds_angstrom": {"Ge4–O110": 3.35}}, {"eV_higher": 0.49, "net_spin_moment_mu_B": 0, "new_bonds_angstrom": {"O163–Al195": 1.9, "O215–H243": 0.97}, "broken_bonds_angstrom": {"Al195–O215": 2.66}}, {"eV_higher": 1.21, "net_spin_moment_mu_B": 0, "new_bonds_angstrom": {"O109–H243": 1.01}, "broken_bonds_angstrom": {"O109–Al148": 2.42}}]}}, {"charge": "0", "formation_energy_eV": {"HSE06": 1.02, "HISS": 1.06, "r²SCAN": 0.87}, "in_HSE06": {"net_spin_moment_mu_B": 1, "atoms": [{"atom": "H243", "bonds_angstrom": {"Ge4": 1.512}, "iao_charge": -0.04}, {"atom": "Ge15", "bonds_angstrom": {"Ge20": 2.431, "Ge7": 2.434, "Ge23": 2.473}, "bond_angles_degrees": [98.6, 108.6, 111.5], "iao_charge": -0.01, "iao_charge_in_the_clean_stack": -0.06}, {"atom": "Ge4", "bonds_angstrom": {"H243": 1.512, "H114": 1.517, "O110": 1.807, "Ge10": 2.515}, "bond_angles_degrees": [101.0, 101.1, 102.3, 115.7, 116.4, 120.0], "iao_charge": 0.69, "iao_charge_in_the_clean_stack": 0.64}], "new_bonds_angstrom": {"Ge4–H243": 1.51}, "broken_bonds_angstrom": {"Ge4–Ge15": 3.41}, "largest_move_of_a_host_atom_angstrom": {"within 5 Å": 1.82, "beyond": 0.1}, "hirshfeld_spins": {"Ge15": 0.42}, "hyperfine_couplings_MHz": [{"atom": "Ge15", "isotope": "Ge-73", "isotropic": -152.1, "principal_values": [-196.9, -129.8, -129.6]}, {"atom": "Ge4", "isotope": "Ge-73", "isotropic": -35.4, "principal_values": [-37.3, -35.1, -33.9]}, {"atom": "Ge7", "isotope": "Ge-73", "isotropic": 14.5, "principal_values": [10.1, 16.5, 17.0]}, {"atom": "H243", "isotope": "H-1", "isotropic": 10.7, "principal_values": [6.4, 9.6, 16.2]}], "localised_orbitals": [{"eV": 0.51, "spin": "down", "filling": 0.0, "share_on_the_near_atoms": 0.46, "largest_shares": {"Ge15": 0.31, "Ge20": 0.06, "Ge23": 0.05}}], "included_correction_for_periodic_images_eV": 0.0, "near_atoms_angstrom": {"H243": [0.0, 0.0, 0.0], "Ge4": [-0.31, 1.47, 0.17], "O181": [-0.8, -2.2, -0.39], "O110": [1.33, 2.23, 0.02], "H114": [-1.08, 2.22, -0.9], "O173": [-2.63, 0.07, -0.07], "Al218": [-2.12, -1.32, -1.04], "Ge15": [0.72, -0.81, 2.49], "O121": [-1.14, -0.35, -2.5], "O215": [1.89, -0.01, -2.14], "O117": [1.94, -2.5, -0.54], "Al195": [0.4, 0.0, -3.2], "Ge7": [2.36, -2.06, 1.19], "Al239": [0.35, -3.16, -1.17], "Ge10": [-1.63, 2.07, 2.23], "Al148": [2.94, -1.32, -1.51], "O109": [3.45, -0.8, 0.45], "Ge20": [-0.6, -2.38, 3.79], "Ge23": [2.29, 0.47, 3.92]}}, "change of HSE06's formation energy in a cell of twice the area, eV": 0.12}, {"charge": "−1", "formation_energy_eV": {"HSE06": 0.45, "HISS": 0.79, "r²SCAN": 0.24}, "in_HSE06": {"net_spin_moment_mu_B": 0, "atoms": [{"atom": "H243", "bonds_angstrom": {"O110": 0.972}, "iao_charge": 0.39}, {"atom": "Ge1", "bonds_angstrom": {"O111": 1.833, "Ge10": 2.524, "Ge9": 2.527}, "bond_angles_degrees": [96.7, 97.4, 111.7], "iao_charge": 0.44, "iao_charge_in_the_clean_stack": 0.87}, {"atom": "O108", "bonds_angstrom": {"Al183": 1.716, "Ge2": 1.778}, "bond_angles_degrees": [141.9], "iao_charge": -0.85, "iao_charge_in_the_clean_stack": -0.76}, {"atom": "Ge4", "bonds_angstrom": {"H114": 1.52, "O173": 1.898, "Ge10": 2.393, "Ge15": 2.479}, "bond_angles_degrees": [95.1, 100.1, 106.0, 111.6, 119.7, 124.9], "iao_charge": 0.52, "iao_charge_in_the_clean_stack": 0.64}, {"atom": "O110", "bonds_angstrom": {"H243": 0.972, "Ge5": 1.843, "Al201": 2.255}, "bond_angles_degrees": [101.7, 109.8, 126.9], "iao_charge": -0.72, "iao_charge_in_the_clean_stack": -0.8}], "new_bonds_angstrom": {"Ge4–O173": 1.9, "O110–Al201": 2.26, "O110–H243": 0.97, "O135–Al165": 2.29}, "broken_bonds_angstrom": {"Ge1–O108": 2.37, "Ge4–O110": 3.6}, "largest_move_of_a_host_atom_angstrom": {"within 5 Å": 1.07, "beyond": 0.46}, "included_correction_for_periodic_images_eV": -0.04, "near_atoms_angstrom": {"H114": [-0.07, 1.22, 0.02], "Ge4": [-0.94, 0.56, 1.08], "O181": [-0.71, -2.23, -0.44], "O173": [-2.41, 0.01, 0.01], "Ge15": [0.55, -0.98, 2.33], "Al218": [-2.02, -1.38, -1.13], "O121": [-1.05, -0.33, -2.48], "O215": [2.0, 0.01, -2.09], "O110": [1.57, 2.47, -0.65], "Al195": [0.53, 0.02, -3.14], "O117": [2.05, -2.47, -0.58], "H243": [0.87, 3.06, -0.98], "Ge7": [2.39, -2.12, 1.17], "Al239": [0.5, -3.18, -1.16], "Al148": [3.06, -1.28, -1.47], "O109": [3.52, -0.83, 0.47], "Ge10": [-2.25, 1.92, 2.55], "Al201": [2.49, 1.74, -2.58], "Ge5": [2.45, 3.28, 0.75], "O111": [-3.19, 2.81, -0.47], "Ge1": [-2.77, 3.83, 0.99], "Ge2": [-0.63, -5.29, 0.75], "O108": [-1.9, 5.55, -0.39], "Al183": [-2.59, -5.4, -1.91], "Ge9": [-4.84, 4.66, 2.18]}}, "change of HSE06's formation energy in a cell of twice the area, eV": 0.16, "higher_forms_without_the_electronic_search": {"HSE06": [{"eV_higher": 0.11, "net_spin_moment_mu_B": 0, "new_bonds_angstrom": {"Ge4–O173": 1.89, "O110–Al201": 2.12, "O110–H243": 0.96}, "broken_bonds_angstrom": {"Ge1–O108": 2.29, "Ge4–O110": 3.75}}], "r²SCAN": [{"eV_higher": 0.09, "net_spin_moment_mu_B": 0, "new_bonds_angstrom": {"Ge4–O173": 1.89, "O110–Al201": 2.1, "O110–H243": 0.97}, "broken_bonds_angstrom": {"Ge4–O110": 3.74}}, {"eV_higher": 0.63, "net_spin_moment_mu_B": 0, "new_bonds_angstrom": {"Ge4–H243": 1.5}, "broken_bonds_angstrom": {"Ge4–Ge15": 3.3}}, {"eV_higher": 1.17, "net_spin_moment_mu_B": 0, "new_bonds_angstrom": {"Ge5–H243": 1.53}, "broken_bonds_angstrom": {"Ge5–Ge14": 2.96}}, {"eV_higher": 1.52, "net_spin_moment_mu_B": 0, "new_bonds_angstrom": {"Ge5–H243": 1.53}, "broken_bonds_angstrom": {"Ge5–Ge13": 2.98}}, {"eV_higher": 1.57, "net_spin_moment_mu_B": 0, "new_bonds_angstrom": {"Ge14–H243": 1.58, "O135–Al165": 2.15}, "broken_bonds_angstrom": {"Ge14–Ge23": 2.98}}, {"eV_higher": 1.88, "net_spin_moment_mu_B": 0, "new_bonds_angstrom": {"Ge8–H243": 1.55}}, {"eV_higher": 1.95, "net_spin_moment_mu_B": 0, "new_bonds_angstrom": {"Ge8–H243": 1.58}, "broken_bonds_angstrom": {"O109–Al148": 2.86}}, {"eV_higher": 2.03, "net_spin_moment_mu_B": 0, "new_bonds_angstrom": {"Ge7–H243": 1.7, "Al148–H243": 1.86}, "broken_bonds_angstrom": {"O109–Al148": 3.11}}]}}], "agreement_of_the_functionals": {"formation_energies_of_one_sign": "3 of 3"}, "run_times": ["r²SCAN relaxation in our DFT code, 31 runs (242 to 243 atoms): 102 to 1,468 s each on 16 vCPUs (AMD EPYC, Intel Xeon, Intel Xeon Platinum 8375C).", "search of the defect's forms with the learned potential PET-MAD, 2 runs (243 atoms): 487 to 557 s each on 16 vCPUs (AMD EPYC).", "r²SCAN single point with a search for lower states in our DFT code, 4 runs (242 to 243 atoms): 150 to 398 s each on 16 vCPUs (AMD EPYC, Intel Xeon 6975P-C).", "r²SCAN rough single points on the proposed forms in our DFT code, 8 runs (243 atoms): 113 to 439 s each on 16 vCPUs (AMD EPYC, AMD EPYC 9755, Intel Xeon).", "relaxations with a learned potential, and not DFT, 6 runs (243 atoms): 8 to 15 s each on one shared H100.", "r²SCAN single point with a search for lower states in our DFT code, 2 runs (243 atoms): 14 s each on one H100.", "HSE06 relaxation in our DFT code (242 atoms): 231 s on 32 vCPUs (AMD EPYC).", "HSE06 single point with a search for lower states in our DFT code, 5 runs (242 to 243 atoms): 45 to 51 s each on one H100.", "HSE06 relaxation in our DFT code, 8 runs (243 to 485 atoms): 21 to 100 s each on one H100.", "HISS single point with a search for lower states in our DFT code, 3 runs (243 atoms): 60 to 75 s each on one H100.", "HISS single point with a search for lower states in our DFT code (242 atoms): 83 s on one H200.", "TASK single point with a search for lower states in our DFT code, 3 runs (243 atoms): 14 to 17 s each on one H100.", "TASK single point with a search for lower states in our DFT code (242 atoms): 160 s on 16 vCPUs (AMD EPYC).", "r²SCAN relaxation in our DFT code (242 atoms): 14 s on one H100."]}